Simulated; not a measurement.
{"what": "The passage of one Mo atom through monolayer 1H-MoSe₂ with two neighbouring empty Se columns.", "series": ["Metals through monolayer 1H-MoSe₂ with two neighbouring empty Se columns (the metal changes)", "Mo through openings in monolayer 1H-MoSe₂ (the opening changes)"], "method": "Plane-wave PAW DFT in our DFT code, with a smooth cutoff about 450 eV, Gaussian smearing of 0.01 eV, a dipole correction and a search for lower electronic states at each minimum and top. Structures, and every value that names no other method, are from r²SCAN+rVV10 on Γ alone, at its own lattice constant. The values of HSE06+rVV10, rev-vdW-DF2, RPBE are single points at those structures, and not their own minima or saddles. HSE06's rVV10 has our DFT code's own fitted damping. RPBE has no dispersion. Each value under energies includes the change that r²SCAN+rVV10 gave on a Γ-centred 3×3 k-mesh. The periodic cell is neutral, with one guest, and the sheet free-standing, with no substrate, metal film or field. Energies are static, with no zero-point or thermal terms, and with collinear spin and no spin–orbit coupling.", "search": "The learned potential PET-MAD-S 1.6 proposed the structures: it dropped the atom on up to ten spots of each face (or of one, where they're alike) and put it at 16 random places in the sheet, all within 3.1 Å of the defect's middle, and relaxed 14 ways through, of which 3 had their minima relaxed in DFT. The minima and tops given here were then relaxed in r²SCAN+rVV10, with every atom free and the cell fixed, the tops by a climbing elastic band. The atom was also dropped into the widest channel, and straight over the potential's best landing, in r²SCAN+rVV10 itself. The path is the lowest over all those hops, which may be joined through copies by symmetry. Hops that looked far lower than the highest weren't climbed. No path was tried on which the atom stays behind in place of one of the sheet's, so a lower route may exist. The landings and the path were chosen on the coarser k-mesh. In choosing the deepest minimum, three more within 0.15 eV of the lowest were also compared on the finer one.", "lab_check": "The barriers are unchecked, as we found no measured one for a metal's passage through a known opening. Against related measurements, mostly on supported sheets or bulk crystals, r²SCAN+rVV10 missed two of our marks. Taking a top under the free atom's energy plus 0.3 eV as passable, it gave 4 of 5 reported outcomes (3 of them inferred with DFT's help), but not the only one that was blocked, Au at bilayer silica. For K on graphene it gave a binding 46% (0.46 eV) stronger, and a height just over 7% lower, than those on graphite, against marks of 25% and 7%. It met our marks on 6 bond lengths in graphene's holes (1.2% off on average; 4 are EXAFS fits of N-doped carbon powders) and on adatoms' sites and magnetism (5 of 6 right, but not Co's site).", "known_errors": "The search can miss a lower path or minimum. A second one, with other random starts and twice the effort, moved 5 of 58 random cases' barriers by over 0.1 eV: one down by 0.4 eV (53%), and four up by 8 to 14%. Another learned potential led DFT to a barrier over 0.1 eV lower in 2 of 27 (by 4 to 5%), and to such a deeper minimum in 1 of 28 (by 7% of its binding). Cells about twice as large moved 10 barriers by 0.05 eV on average (1.5% of their mean, but 45% of the smallest), and their binding energies by up to 7%, though the cases that depend most on the k-mesh weren't among them. In 4 cases VASP, on the same structures, differed by up to 0.02 eV in the barrier (at most 8%) and up to 0.13 eV in the binding energy (29% of that one).", "definitions": "A minimum counts if the guest has pulled none of the sheet's atoms from its place and lies within 3.9 Å of the defect's axis, or else only where no other was found. A landing is the lowest such one that an atom dropped from that side relaxed into, which can lie within the sheet, or at which the proposed paths stopped at over 2.2 Å from the middle on that side, if the way from there has the same top. A barrier is the path's top over that landing, so it leaves out the energy to get away again afterwards. The binding energy is the free atom's and the empty sheet's, less that of the deepest minimum that counts, which needn't lie on the path. A height is over the sheet's middle plane, as that lies about the atom. The solid metal is bcc Mo.", "empty_sheet": {"cell": "Mo27Se50", "unstrained_lattice_constant_A": 3.304, "faces_are_alike": true, "widest_straight_channel_radius_to_the_nuclei_A": 2.0, "cell_moment_muB": {"r²SCAN+rVV10": 0.0, "HSE06+rVV10": 0.0, "rev-vdW-DF2": 0.0, "RPBE": 0.0}, "highest_filled_and_lowest_empty_level_from_the_upper_vacuum_eV": {"r²SCAN+rVV10": [-5.41, -4.77], "HSE06+rVV10": [-5.7, -4.52]}, "about": "This is the lowest form that was found from starts near the plain cut. One whose atoms have hopped to other sites could be lower.", "largest_move_as_the_opening_relaxed_A": 1.86}, "free_atom_moment_muB": {"r²SCAN+rVV10": 6.0, "HSE06+rVV10": 6.0, "rev-vdW-DF2": 6.0, "RPBE": 6.0}, "outcome": "In r²SCAN+rVV10 the opening holds the atom 3.9 eV more tightly than the perfect sheet does, so getting away costs more than passing.", "energies": {"barrier_from_above_eV": {"r²SCAN+rVV10": 0.91, "HSE06+rVV10": 1.03, "rev-vdW-DF2": 0.79, "RPBE": 0.84}, "binding_energy_eV": {"r²SCAN+rVV10": 4.83, "HSE06+rVV10": 4.81, "rev-vdW-DF2": 5.64, "RPBE": 4.46}, "top_over_the_free_atom_eV": {"r²SCAN+rVV10": -3.92, "HSE06+rVV10": -3.78, "rev-vdW-DF2": -4.85, "RPBE": -3.62}, "deepest_minimum_over_the_solid_metal_eV": {"r²SCAN+rVV10": 1.16}, "top_over_the_solid_metal_eV": {"r²SCAN+rVV10": 2.07}, "deepest_minimum_over_an_adatom_on_the_perfect_sheet_eV": {"r²SCAN+rVV10": -3.86, "HSE06+rVV10": -3.79, "rev-vdW-DF2": -4.53, "RPBE": -3.99}, "top_over_an_adatom_on_the_perfect_sheet_eV": {"r²SCAN+rVV10": -2.96, "HSE06+rVV10": -2.76, "rev-vdW-DF2": -3.74, "RPBE": -3.15}}, "agreement": {"barrier_from_above": "The 4 functionals span 0.24 eV (26% of r²SCAN+rVV10's value), and agree on the sign.", "binding_energy": "The 4 functionals span 1.18 eV (24% of r²SCAN+rVV10's value), and agree on the sign.", "top_over_the_free_atom": "The 4 functionals span 1.23 eV (31% of r²SCAN+rVV10's value), and agree on the sign."}, "rates": {"about": "log₁₀ of the passages a second of an atom at the upper landing, by Arrhenius's law with an assumed, and not calculated, attempt frequency of 10¹³ per second. It leaves out getting away on the far side, and the atom's leaving by easier ways.", "at_100_C": {"r²SCAN+rVV10": 0.7, "HSE06+rVV10": -0.9, "rev-vdW-DF2": 2.3, "RPBE": 1.7, "spread_in_decades": 3.2}, "at_400_C": {"r²SCAN+rVV10": 6.2, "HSE06+rVV10": 5.3, "rev-vdW-DF2": 7.1, "RPBE": 6.7, "spread_in_decades": 1.8}}, "landing_from_above": {"height_A": 1.54, "nearest_neighbours_A": {"Mo": [2.44, 2.46], "Se": [2.5, 2.55, 2.71]}, "guest_hirshfeld_moment_muB": 0.29, "guest_bader_charge_e": 0.55, "largest_move_of_a_sheet_atom_A": 0.23, "cell_moment_muB": {"r²SCAN+rVV10": 0.0, "HSE06+rVV10": 0.0, "rev-vdW-DF2": 0.0, "RPBE": 0.0}, "highest_filled_and_lowest_empty_level_from_the_upper_vacuum_eV": {"r²SCAN+rVV10": [-5.08, -4.66], "HSE06+rVV10": [-5.38, -4.52]}}, "top_of_the_path": {"height_A": 1.33, "nearest_neighbours_A": {"Mo": [2.36, 2.55, 2.95], "Se": [2.63, 2.73]}, "guest_hirshfeld_moment_muB": 0.63, "guest_bader_charge_e": 0.56, "sheet_bonds_opened": ["Mo–Mo from 2.52 to 3.30 Å", "Mo–Mo from 2.70 to 4.40 Å", "Mo–Mo from 2.69 to 3.61 Å"], "sheet_bonds_made": ["Mo–Mo from 3.89 to 2.33 Å"], "largest_move_of_a_sheet_atom_A": 1.43, "cell_moment_muB": {"r²SCAN+rVV10": 0.0, "HSE06+rVV10": 0.0, "rev-vdW-DF2": 0.0, "RPBE": 0.0}, "highest_filled_and_lowest_empty_level_from_the_upper_vacuum_eV": {"r²SCAN+rVV10": [-5.2, -4.89], "HSE06+rVV10": [-5.5, -4.86]}, "energy_of_bending_the_sheet_alone_eV": 1.33}, "path": {"about": "From above to below, in r²SCAN+rVV10, without the finer mesh. Energies count from the landing from above, and the images' include the smearing's entropy.", "steps": [{"minimum_eV": 0.0, "height_A": 1.54, "nearest_neighbours_A": {"Mo": [2.44, 2.46], "Se": [2.5, 2.55, 2.71]}}, {"hop": "climbed", "top_eV": 0.87, "images_height_A": [1.54, 1.47, 1.33, 1.31, 1.37], "images_eV": [0.0, 0.35, 0.87, 0.5, 0.12], "images_cell_moment_muB": [0.0, 0.0, 0.0, 0.0, 0.0]}, {"minimum_eV": 0.12, "height_A": 1.37, "nearest_neighbours_A": {"Mo": [2.38, 2.39, 2.8, 3.25], "Se": [2.61, 2.62, 2.71]}}, {"hop": "climbed", "top_eV": 0.41, "images_height_A": [1.37, 1.08, 0.72, 0.32, 0.0], "images_eV": [0.12, 0.26, 0.41, 0.34, 0.25], "images_cell_moment_muB": [0.0, 0.0, 0.0, 0.0, 0.0]}, {"minimum_eV": 0.25, "height_A": 0.0, "nearest_neighbours_A": {"Mo": [2.48, 2.56, 2.66, 2.75], "Se": [2.64, 2.64, 2.7, 2.7, 2.86, 2.86]}}, {"hop": "a copy of another by symmetry", "top_eV": 0.41, "images_height_A": [-0.0, -0.32, -0.72, -1.08, -1.37], "images_eV": [0.25, 0.34, 0.41, 0.26, 0.12], "images_cell_moment_muB": [0.0, 0.0, 0.0, 0.0, 0.0]}, {"minimum_eV": 0.12, "height_A": -1.37, "nearest_neighbours_A": {"Mo": [2.38, 2.4, 2.8, 3.25], "Se": [2.61, 2.62, 2.7]}}, {"hop": "a copy of another by symmetry", "top_eV": 0.87, "images_height_A": [-1.37, -1.31, -1.33, -1.47, -1.54], "images_eV": [0.12, 0.5, 0.87, 0.35, 0.0], "images_cell_moment_muB": [0.0, 0.0, 0.0, 0.0, 0.0]}, {"minimum_eV": 0.0, "height_A": -1.54, "nearest_neighbours_A": {"Mo": [2.44, 2.46], "Se": [2.5, 2.55, 2.71]}}], "crosses_this_far_from_the_axis_A": 1.8, "higher_paths_tops_eV": [0.92, 1.1, 1.23]}, "structures": {"about": "Cartesian positions in Å, from r²SCAN+rVV10, of the guest and of 24 of the sheet's atoms about its way.", "cell": [[14.866, 8.583, 0.0], [-14.866, 8.583, 0.0], [0.0, 0.0, 17.0]], "empty": ["Mo 4.09 -3.28 0.00", "Mo 2.14 -0.85 0.00", "Se 3.93 -1.35 1.68", "Se 3.93 -1.35 -1.68", "Se -3.90 1.49 1.64", "Se -3.90 1.49 -1.64", "Mo 5.65 -0.39 0.00", "Mo -0.38 -0.86 0.00", "Mo -2.23 2.57 0.00", "Mo 0.11 2.32 0.00", "Se 0.83 0.56 1.72", "Se 0.83 0.56 -1.72", "Se 0.81 4.11 1.64", "Se 0.81 4.11 -1.64", "Mo 4.16 2.47 0.00", "Mo -2.32 -3.28 0.00", "Se -0.70 -4.23 1.68", "Se -0.70 -4.23 -1.68", "Mo 0.88 -3.24 0.00", "Se 2.47 -4.24 1.67", "Se 2.47 -4.24 -1.67", "Mo -3.90 -0.42 0.00", "Se -2.21 -1.35 1.67", "Se -2.21 -1.35 -1.67"], "landing_from_above": ["Mo 3.16 0.92 1.56", "Mo 4.04 -3.23 -0.02", "Mo 2.22 -0.65 -0.06", "Se 4.13 -1.38 1.78", "Se 4.02 -1.29 -1.67", "Se -3.91 1.48 1.62", "Se -3.91 1.48 -1.65", "Mo 5.78 -0.40 0.05", "Mo -0.35 -0.94 -0.01", "Mo -2.24 2.57 -0.01", "Mo 0.09 2.31 0.00", "Se 0.65 0.58 1.84", "Se 0.77 0.52 -1.76", "Se 0.79 4.11 1.64", "Se 0.80 4.10 -1.63", "Mo 4.33 2.43 0.02", "Mo -2.36 -3.30 0.00", "Se -0.73 -4.25 1.67", "Se -0.74 -4.24 -1.68", "Mo 0.80 -3.23 0.00", "Se 2.44 -4.19 1.67", "Se 2.43 -4.19 -1.67", "Mo -3.92 -0.43 -0.02", "Se -2.23 -1.37 1.65", "Se -2.21 -1.38 -1.68"], "top_of_the_path": ["Mo 1.09 -1.58 1.33", "Mo 4.00 -3.29 0.04", "Mo 2.74 0.45 -0.04", "Se 3.78 -1.26 1.66", "Se 3.91 -1.26 -1.59", "Se -3.90 1.46 1.69", "Se -3.92 1.44 -1.62", "Mo 5.71 -0.44 0.02", "Mo -0.51 -0.12 -0.01", "Mo -2.28 2.45 0.00", "Mo 0.25 2.39 -0.07", "Se 1.14 1.00 1.83", "Se 1.01 0.77 -1.87", "Se 0.78 4.22 1.61", "Se 0.77 4.22 -1.73", "Mo 4.23 2.24 -0.04", "Mo -2.31 -3.34 0.01", "Se -0.81 -4.42 1.68", "Se -0.82 -4.34 -1.74", "Mo 0.78 -3.49 -0.01", "Se 2.44 -4.29 1.73", "Se 2.49 -4.26 -1.70", "Mo -3.80 -0.43 0.05", "Se -1.96 -1.37 1.72", "Se -2.07 -1.32 -1.62"]}, "run_times": ["relaxation with r²SCAN+rVV10 in our DFT code (3 atoms): 7 s on 8 vCPUs (AMD EPYC).", "starting structures, relaxed by the learned potential PET-MAD-S 1.6 (77 atoms): 75 s on 4 vCPUs (AMD EPYC).", "r²SCAN+rVV10 relaxations in our DFT code, with searches for lower electronic states, 43 runs (77 to 78 atoms): 185 to 1,842 s each on 16 vCPUs (AMD EPYC, Intel Xeon).", "a search for resting places and paths, by the learned potential PET-MAD-S 1.6 (78 atoms): 3,279 s on 8 vCPUs (AMD EPYC).", "r²SCAN+rVV10 climbing elastic band in our DFT code, with a search for lower electronic states at its top, 18 runs (78 atoms): 623 to 5,852 s each on 16 vCPUs (AMD EPYC, Intel Xeon).", "single points in our DFT code, with searches for lower electronic states, by r²SCAN+rVV10, rev-vdW-DF2, RPBE, 7 runs (1 to 78 atoms): 29 to 1,807 s each on 16 vCPUs (AMD EPYC, Intel Xeon).", "HSE06+rVV10 single point in our DFT code, started from r²SCAN+rVV10's, with searches for lower electronic states, 3 runs (1 to 78 atoms): 16 to 102 s each on one H200.", "HSE06+rVV10 single point in our DFT code, started from r²SCAN+rVV10's, with searches for lower electronic states (78 atoms): 75 s on one H100.", "single points in our DFT code, with searches for lower electronic states, by r²SCAN+rVV10 (77 atoms): 1,588 s on 16 vCPUs (AMD EPYC).", "r²SCAN+rVV10 relaxation of the solid metal in our DFT code (1 atoms): 9 s on 8 vCPUs (AMD EPYC)."]}